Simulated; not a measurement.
{"formula": "Y2NiRh3Ga4", "space_group": "P-4m2", "property": "electric field gradients and quadrupole couplings", "method": {"name": "r²SCAN", "program": "our DFT code", "known_error": "In our tests on 74 crystals, 83 quadrupole couplings of various elements lay typically 10% from the measured ones, and within 25% four times in five, though small ones can be far off."}, "notes": ["The gradients are for atoms at rest. Vzz is the tensor's principal value of largest size. A coupling is the size of eQVzz/h, for the isotope's tabulated quadrupole moment Q (Stone, IAEA, INDC(NDS)-0833, 2021). A site's number counts its element's sites in the structure's order.", "The gradient at Ni is less sure than the known error says. In our repeats of gradients over 0.3 × 10²¹ V/m² that passed our other checks, our DFT code's and VASP's sizes differed by over a quarter at 17 of 48 sites of Ni and 12 of 44 of Ir, against 4% of all others."], "caution": "Some of these results are doubtful; see the notes after them.", "structure": {"cell": {"a": 4.092, "c": 10.331}, "sites": [["Y", "2g", 0, 0.5, 0.2432], ["Ni", "1a", 0, 0, 0], ["Rh", "1b", 0.5, 0.5, 0], ["Rh", "2g", 0, 0.5, 0.6373], ["Ga", "1c", 0.5, 0.5, 0.5], ["Ga", "1d", 0, 0, 0.5], ["Ga", "2g", 0, 0.5, 0.8748]], "relaxed_in": "r²SCAN", "starting_structure": "a calculated one from the Alexandria database"}, "values": {"sites": {"Y": {"Vzz_1e21_V_per_m2": 3.64, "asymmetry": 0.18}, "Ni": {"Vzz_1e21_V_per_m2": 0.82, "asymmetry": 0.0, "isotope": "61Ni", "quadrupole_coupling_size_MHz": 3.22, "highest_NQR_line_MHz": 1.61}, "Rh1": {"Vzz_1e21_V_per_m2": 3.05, "asymmetry": 0.0}, "Rh2": {"Vzz_1e21_V_per_m2": -2.71, "asymmetry": 0.06}, "Ga1": {"Vzz_1e21_V_per_m2": -3.04, "asymmetry": 0.0, "Vzz_axis": "along c", "isotope": "69Ga", "quadrupole_coupling_size_MHz": 12.6, "highest_NQR_line_MHz": 6.28}, "Ga2": {"Vzz_1e21_V_per_m2": -2.76, "asymmetry": 0.0, "Vzz_axis": "along c", "isotope": "69Ga", "quadrupole_coupling_size_MHz": 11.4, "highest_NQR_line_MHz": 5.7}, "Ga3": {"Vzz_1e21_V_per_m2": 3.36, "asymmetry": 0.97, "Vzz_axis": "at right angles to c", "isotope": "69Ga", "quadrupole_coupling_size_MHz": 13.9, "highest_NQR_line_MHz": 7.95}}}, "ground_state": {"method": "r²SCAN", "program": "our DFT code", "energy_above_hull_meV_per_atom": 39, "magnetic_order": "none"}, "notes_on_the_results": {"notes": ["By Löwdin's projections, Ga1's p orbital along the axis of Vzz holds 0.81 electrons, and the two across it 0.69 each on average; Ga2's p orbital along the axis of Vzz holds 0.81 electrons, and the two across it 0.69 each on average; Ga3's p orbital along the axis of Vzz holds 0.85 electrons, and the two across it 0.83 each on average. These counts move charge from anions to cations, so they compare only between sites with like neighbours, and to about 0.03 electron. In our tests an imbalance of under 0.2 electron followed the gradient poorly.", "At Y, Ni, Rh1 and Rh2, a coarser mesh of k-points may change the gradient by up to a quarter, or by 0.04 × 10²¹ V/m² where it is small.", "Where the asymmetry is near 1, Vzz's sign and axis say little."]}, "run_times": {"this_property": ["Our DFT code, r²SCAN single point with electric field gradients (10 atoms, 2,250 k-points): 26 s on 16 vCPUs (AMD EPYC).", "Our DFT code, r²SCAN single point with electric field gradients (10 atoms, 1,024 k-points): 49 s on 4 vCPUs (AMD EPYC).", "Our DFT code, r²SCAN single point (10 atoms, 486 k-points): 44 s on 4 vCPUs (AMD EPYC).", "Together these used 13 vCPU-minutes."]}}